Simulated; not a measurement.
{"property": "how strain changes a hop's barrier", "host": "wurtzite AlN", "formula": "AlN", "defect": "In on a site of Al paired with a vacancy of Al", "symbol": "In_Al–v_Al", "method": "Plane-wave PAW DFT, in a supercell of 160 sites with one k-point away from Γ, Gaussian smearing of 0.01 eV and no symmetry, at 0 K and without vibrations, dispersion or spin–orbit coupling. The starts are the lowest form and the highest saddle of the lowest path for long-range travel that a search with elastic bands had found in r²SCAN, without strain and with an older build. That path keeps the vacancy within 4.4 Å of the guest. r²SCAN relaxed the atoms to 0.005 eV/Å without strain, and to 0.01 at each strain of the series. The saddle, to twice those forces, came from a minimum-mode search that tested its curvature and order once but not its ends, and was mostly followed by relaxations across that mode and our own Newton steps along it. HSE06 and PBEsol each moved the atoms again, without strain. Each method has its own lattice and elastic constants, and its cutoff's middle is 570 eV in r²SCAN, 510 eV in HSE06 and 510 eV in PBEsol. Each relaxed cell was searched for lower electronic states. A strained one starts from the unstrained structure and magnetic order, so another form may come lower under strain. Dipoles come from the stress less the perfect supercell's, averaged over the defect's own symmetry. Charged formation energies have Kumagai and Oba's correction, with r²SCAN's static permittivity and its slope in the strain. Their dipoles take the band edge's own slope, in place of the program's estimated offset. A barrier is a plain difference of energies.", "known_error": "This kind missed its check against measurements. The main methods missed five measured migration volumes, all small, by 93% of their mean size on average. Only one was in a host with a gap, germanium, where r²SCAN has the right sign but over twice the size. No saddle's anisotropy was checked. A migration volume can depend on the supercell's size, mostly in oxides and Ge. In r²SCAN a larger supercell changed 13 of 77 migration volumes by over 10% and 0.5 Å³, with a median of 19% among those. Ten of them were among the 32 in oxides, and two among the five in Ge.", "definitions": "Strain and stress are positive in tension. The conventional cell's a lies along x and its b in the plane of x and y, and tensors are listed as xx, yy, zz, yz, xz and xy. The elastic dipole is minus the formation energy's slope in the strain, with the atoms' chemical potentials fixed. The relaxation volume is that energy's slope in the pressure, where 1 Å³ is 6.24 meV/GPa. It's the crystal's change of volume at a fixed number of sites. An atom's listed neighbours are only its nearest, and may leave out bonds that are over about a tenth longer. So these volumes and the series leave out the new site that a vacancy's atom may take elsewhere, which its formation volume and enthalpy would include. A charged defect's values depend on where its electrons go, and have the Fermi level tied to the valence band's top unless they name the conduction band. Where a strain splits either edge, dipoles and slopes take its mean. The barrier is the saddle's energy over the lowest form's, which needn't lie beside it, and leaves out the defect's formation. The migration dipole is the saddle's less the mean over the lowest form's orientations, and a positive migration volume means that pressure raises the barrier. Under biaxial strain the crystal is a film on the named plane with a free face, and under uniaxial stress a bar along the named direction with free sides, both by linear elasticity. Slopes are for the printed orientation under each equivalent plane or direction. The series takes at each sign the one that lowers the energy most, as if the defect could turn, and does so for the form and the saddle separately, so it gives the easiest copy of this hop, which needn't be enough for long-range travel. The barrier's slopes hold only while a strain splits the lowest form's orientations by less than kT.", "notes": ["Another form lay within 0.15 eV of the lowest, and could fall below it under strain.", "This charge needn't be the stable one at a given Fermi level.", "Without strain, one such path runs only within one plane, or any equivalent one, and the search found none as low that spreads further."], "host_crystal": {"space_group": "P6_3mc", "a_b_c_Å": {"r²SCAN": [3.107, 3.107, 4.979], "HSE06": [3.105, 3.105, 4.968], "PBEsol": [3.113, 3.113, 4.982]}, "volume_per_atom_Å3": {"r²SCAN": 10.41, "HSE06": 10.37, "PBEsol": 10.45}, "bulk_modulus_GPa": {"r²SCAN": 210, "HSE06": 212, "PBEsol": 200}, "elastic_constants_in_r²SCAN_GPa": {"C11": 407, "C12": 137, "C13": 105, "C33": 383, "C44": 123, "C66": 135}, "band_gap_eV": {"r²SCAN": 4.91, "HSE06": 5.62, "PBEsol": 4.11}, "gap_under_pressure_meV_per_GPa": {"r²SCAN": 42.1, "HSE06": 43.7, "PBEsol": 41.2}}, "lowest_form": {"charge": -3, "net_spin_μB": 0, "structure_in_r²SCAN": {"point_group_within_0.1_Å": "m", "in_words": "One In has 4 N at 2.04 to 2.16 Å, and lies 0.25 Å from a site of Al, which in the perfect crystal has 4 neighbours at a mean 1.89 Å. A site of Al, which in the perfect crystal has 4 neighbours at a mean 1.89 Å, is empty, with 3 N at 1.99 to 2.11 Å and 1 N at 2.40 Å from its middle. The host's other largest moves are N by 0.50 Å and N by 0.38 Å.", "nearest_atoms_Å": ["In -0.72 0.42 -1.13", "N -0.98 0.57 0.88", "N 0.92 -0.53 -2.01", "N 2.45 0.58 0.49", "N 0.73 -2.43 0.48", "N -2.49 -0.50 -1.98", "N -0.82 2.41 -1.98", "N 0.73 -0.43 3.53"]}, "Bader_charges_and_volumes_in_r²SCAN": "In +1.55 e and 13.7 Å³; the perfect host's Al +2.50 e and 3.7 Å³; the perfect host's N -2.50 e and 17.1 Å³", "elastic_dipole_eV": {"r²SCAN": [33.3, 33.4, -5.7, 1.5, -2.6, 0.1], "HSE06": [34.0, 34.1, -5.0, 1.5, -2.6, 0.1], "PBEsol": [31.4, 31.5, -7.3, 1.3, -2.3, 0.1]}, "relaxation_volume_Å3": {"r²SCAN": 14.3, "HSE06": 14.6, "PBEsol": 13.4}, "relaxation_volume_with_the_Fermi_level_at_the_conduction_band_Å3": {"r²SCAN": -6.0, "HSE06": -6.4, "PBEsol": -6.4}}, "saddle": {"charge": -3, "net_spin_μB": 0, "structure_in_r²SCAN": {"point_group_within_0.1_Å": "1", "in_words": "One In has 4 N at 2.06 to 2.13 Å, and lies on a site of Al, which in the perfect crystal has 4 neighbours at a mean 1.89 Å. One Al lies between the sites, with 1 N at 1.75 Å. A site of Al, which in the perfect crystal has 4 neighbours at a mean 1.89 Å, is empty, with 4 N at 1.83 to 2.12 Å from its middle. A site of Al, which in the perfect crystal has 4 neighbours at a mean 1.89 Å, is empty, with 4 N at 1.93 to 2.08 Å from its middle.", "nearest_atoms_Å": ["Al 0.35 0.22 -0.40", "In -1.67 -0.37 1.79", "N 1.61 -0.44 -1.42", "N 0.09 -1.22 1.12", "N -0.22 2.25 -1.25", "N -1.66 -0.22 -1.20", "N 1.32 1.32 1.27", "N 3.15 2.41 -1.31", "N -3.39 -1.36 1.14", "N -1.73 1.64 1.17", "N -0.11 -3.29 -1.34", "N -1.68 -0.37 3.91"]}, "Bader_charges_and_volumes_in_r²SCAN": "In +1.54 e and 13.2 Å³; Al +2.48 e and 4.1 Å³", "elastic_dipole_eV": {"r²SCAN": [32.6, 23.1, -1.9, 1.3, -2.4, -7.3], "HSE06": [32.9, 23.4, -1.2, 1.3, -2.3, -7.3], "PBEsol": [30.2, 21.4, -3.3, 1.1, -2.1, -6.9]}, "relaxation_volume_Å3": {"r²SCAN": 12.8, "HSE06": 12.9, "PBEsol": 11.8}, "relaxation_volume_with_the_Fermi_level_at_the_conduction_band_Å3": {"r²SCAN": -7.5, "HSE06": -8.1, "PBEsol": -8.0}}, "hop": {"largest_moves_between_its_ends": "Al by (-1.5, -2.7, 0.0) Å", "barrier_eV": {"r²SCAN": 2.39, "HSE06": 2.4, "PBEsol": 2.18}, "migration_dipole_eV": {"r²SCAN": [-0.7, -10.3, 3.8, 1.3, -2.4, -7.3], "HSE06": [-1.1, -10.7, 3.8, 1.3, -2.3, -7.3], "PBEsol": [-1.3, -10.1, 4.0, 1.1, -2.1, -6.9]}, "migration_volume_Å3": {"r²SCAN": -1.5, "HSE06": -1.7, "PBEsol": -1.6}, "slopes_of_the_barrier": {"meV_per_%_of_biaxial_strain": {"(0 0 1)": {"r²SCAN": 131, "HSE06": 140, "PBEsol": 138}}, "meV_per_%_of_strain_under_uniaxial_stress": {"[1 0 0]": {"r²SCAN": -15, "HSE06": -12, "PBEsol": -9}, "[1 1 0]": {"r²SCAN": 159, "HSE06": 162, "PBEsol": 155}, "[0 1 0]": {"r²SCAN": -4, "HSE06": -1, "PBEsol": -1}}}, "classical_rates_with_an_assumed_prefactor_of_1e13_per_s": {"at_400_°C": {"log10_of_hops_per_s": {"r²SCAN": -4.9, "HSE06": -5.0, "PBEsol": -3.3}, "factor_at_1_GPa_of_pressure": {"r²SCAN": 1.2, "HSE06": 1.2, "PBEsol": 1.2}, "range_of_the_methods_in_decades": 1.6}, "at_1000_°C": {"log10_of_hops_per_s": {"r²SCAN": 3.5, "HSE06": 3.5, "PBEsol": 4.4}, "factor_at_1_GPa_of_pressure": {"r²SCAN": 1.1, "HSE06": 1.1, "PBEsol": 1.1}, "range_of_the_methods_in_decades": 0.9}}}, "agreement_of_the_methods": "Each of the defect's volumes and slopes has 3 methods. Of the 8 that aren't close to zero, they agree on every sign, and their range is a median 8% of the largest size.", "series_in_r²SCAN": {"hydrostatic_pressure": {"volume_change_%": [-1.5, 0.0, 1.5], "pressure_GPa": [3.24, 0.0, -3.05], "lowest_form": {"mean_distance_from_In_to_its_4_nearest_N_Å": [2.106, 2.113, 2.121], "mean_distance_from_an_empty_site_of_Al_to_its_neighbours_Å": [2.118, 2.146, 2.173]}, "saddle": {"mean_distance_from_In_to_its_4_nearest_N_Å": [2.087, 2.096, 2.104], "mean_distance_from_an_empty_site_of_Al_to_its_neighbours_less_any_that_has_left_its_site_Å": [1.972, 1.99, 2.01]}, "barrier_eV": [2.361, 2.39, 2.421]}, "biaxial_strain_on_(0 0 1)": {"strain_%": [-2.0, -1.0, 0.0, 1.0, 2.0], "stress_GPa": [-10.58, -5.08, 0.0, 4.68, 8.97], "volume_change_per_unit_strain": 1.45, "lowest_form": {"mean_distance_from_In_to_its_4_nearest_N_Å": [2.095, 2.104, 2.113, 2.124, 2.134], "mean_distance_from_an_empty_site_of_Al_to_its_neighbours_Å": [2.072, 2.113, 2.146, 2.176, 2.204]}, "saddle": {"mean_distance_from_In_to_its_4_nearest_N_Å": [2.078, 2.087, 2.096, 2.105, 2.115], "mean_distance_from_an_empty_site_of_Al_to_its_neighbours_less_any_that_has_left_its_site_Å": [1.952, 1.97, 1.99, 2.01, 2.031]}, "barrier_eV": [2.134, 2.259, 2.39, 2.521, 2.647]}, "uniaxial_stress_along_[1 0 0]_unless_another_is_named": {"strain_%": [-1.0, 0.0, 1.0], "stress_GPa": [-3.56, 0.0, 3.39], "volume_change_per_unit_strain": 0.52, "lowest_form": {"direction": ["[1 0 0]", null, "[1 1 0]"], "mean_distance_from_In_to_its_4_nearest_N_Å": [2.11, 2.113, 2.117], "mean_distance_from_an_empty_site_of_Al_to_its_neighbours_Å": [2.135, 2.146, 2.157]}, "saddle": {"direction": ["[1 1 0]", null, "[1 0 0]"], "mean_distance_from_In_to_its_4_nearest_N_Å": [2.093, 2.096, 2.1], "mean_distance_from_an_empty_site_of_Al_to_its_neighbours_less_any_that_has_left_its_site_Å": [1.984, 1.99, 1.998]}, "barrier_eV": [2.233, 2.39, 2.375]}}, "run_times": ["r²SCAN relaxation and search for lower states of the perfect supercell, in the DFT code (160 atoms): 79 s on 8 vCPUs (AMD EPYC).", "r²SCAN relaxation and search for lower states, in the DFT code (159 atoms): 163 s on 8 vCPUs (AMD EPYC).", "r²SCAN relaxations and searches for lower states under strain of the perfect supercell, in the DFT code, 4 runs (160 atoms): 119 to 241 s each on 8 vCPUs (AMD EPYC).", "r²SCAN relaxations and searches for lower states under strain, in the DFT code (159 atoms): 829 s on 8 vCPUs (AMD EPYC).", "r²SCAN saddle search and search for lower states, in the DFT code (159 atoms): 634 s on 8 vCPUs (AMD EPYC).", "r²SCAN saddle searches and searches for lower states under strain, in the DFT code (159 atoms): 834 s on 8 vCPUs (AMD EPYC).", "HSE06 relaxation and search for lower states of the perfect supercell, in the DFT code (160 atoms): 27 s on one H200.", "HSE06 relaxation and search for lower states, in the DFT code (159 atoms): 31 s on one H200.", "HSE06 saddle search and search for lower states, in the DFT code (159 atoms): 33 s on one H200.", "PBEsol relaxation and search for lower states of the perfect supercell, in the DFT code (160 atoms): 36 s on 8 vCPUs (AMD EPYC).", "PBEsol relaxation and search for lower states, in the DFT code (159 atoms): 90 s on 8 vCPUs (AMD EPYC).", "PBEsol saddle search and search for lower states, in the DFT code (159 atoms): 108 s on 8 vCPUs (AMD EPYC)."]}